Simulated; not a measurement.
{"material": "Nb2SnC", "space_group": "P6_3/mmc (194)", "method": "Plane-wave PAW DFT in our DFT code, on a perfect, fully ordered crystal, which may really be disordered, or stable only at another pressure or temperature. The main method, r²SCAN, relaxed it at 0 K within its space group, and searched its primitive cell for a lower electronic or magnetic state. Its Fermi surface is in r²SCAN, PBEsol, LAK (the meta-GGA of Lebeda, Aschebrock and Kümmel), HSE06 and r²SCAN with spin–orbit coupling, all from that structure and any moments, with no further search. Spin–orbit coupling is left out unless it's named. The interpolated bands were cut into sheets at a row of energies, for a thermal mean at 295 K, and Chambers's formula was summed over the electrons' semiclassical orbits on them, without magnetic breakdown. Except in any section on phonons, the scattering isn't calculated. Every state is assumed to have either the same mean free path λ or the same relaxation time, whose size then cancels from the weak-field Hall coefficient.", "definitions": "The Hall tensor R is that of E = (R B) × J, and is negative for electrons. Its mean is a third of its trace. The Hall density is 1/|eR|, from that mean, and counts the carriers only for a single round pocket. ρλ is the resistivity times an equal path, and its mean is that of the mean conductivity. The Hall mobility is the size of the mean R over the mean resistivity, so in an anisotropic metal it mixes directions. It's left out where the anisotropy is extreme, or puts it above the mobility for every choice of axes. The ballistic conductance is per area of the named plane. x lies along a, y in the plane of a and b, and z at right angles to both.", "tests": "Our tests, as shares of a Hall tensor's largest component (or of 0.5e-10 m³/C, if that is more), for assumed scattering: in the main method, finer meshes and sheets moved about 4,000 metals' tensors at 0 K by a median 0.3%, about one in 100 by over 10%, and the worst by 56%. Our own sum over the triangles stands in for the orbits where the usual sheets failed, where ρλ differs over tenfold between directions, or where the tensors at 0 and 295 K lie very far apart. In PBEsol, VASP with BoltzTraP2 repeated 131 cells of up to 8 atoms within a median 2.5% for equal paths and 5% for equal times, though a tenth were over about 20% off, and the worst 73%. The finer settings moved the mean transverse magnetoresistance at 100 T nm by a median 0.3% of itself and up to 20%, where it's over 0.001%. HSE06's k-mesh is twice as coarse as the others', and neither it nor the phonons' meshes were tested.", "lab_check": "Our Hall coefficients missed their lab check, which was fixed beforehand for equal paths. In 15 nonmagnetic compounds at room temperature, two of them silicides and none an aluminide, the main method's differed from the measured ones by a median 59%, with one sign wrong, and 5 of 14 elements' signs were wrong too. For equal times the compounds' differed by 57%, with no sign wrong. With the phonons' own scattering they differed by 39%, with no sign wrong, in the 14 that gave a value. Most of the measurements are of films or were read off figures, and three doubtful ones were left out. Other studies of three of our worst misses, which we looked for only afterwards, differ from those used by up to tenfold and lie nearer to ours, so these figures may overstate our errors up to twofold.", "series": ["Crystals in P6_3/mmc with 2 C, 2 Sn and 4 X in the primitive cell: Hall coefficients", "Crystals in P6_3/mmc with 2 C, 4 Nb and 2 X in the primitive cell: Hall coefficients"], "doubts": ["Some of these results are doubtful; see the notes after them."], "with_the_phonons'_scattering": {"method": "The linearised Boltzmann equation was solved at 295 K, at each functional's own 0 K lattice and without spin–orbit coupling, with harmonic phonons and their couplings from density-functional perturbation theory. It leaves out thermal expansion, anharmonicity, defects and all other scattering. The mean free path is ρλ over the resistivity, averaged over three axes.", "by_method": {"r²SCAN": {"Hall_coefficient_1e-10_m3_C": {"field along a": -3.13, "field along c": 0.382, "mean": -1.96}, "resistivity_uohm_cm": {"along a": 14.1, "along c": 30.3, "mean": 17.1}, "mean_free_path_nm": 6.62, "Hall_mobility_cm2_V_s": 11.0, "cell_lengths_A": [3.265, 3.265, 13.784]}}, "the_resistivity's_lab_check": "This method missed its lab check. At room temperature the main method differed from the measured phonon-limited resistivities of 10 compounds by a factor of 1.6 on average (7 too low). Studies of one compound can differ by 70%. It differed from 16 less certain values, most of which include defects' resistance, by a factor of 1.9 on average (15 too low)."}, "Hall_coefficient_at_295_K_for_assumed_scattering_1e-10_m3_C": {"r²SCAN": {"equal_mean_free_paths": {"field along a": -3.45, "field along c": 0.793, "mean": -2.04}, "equal_relaxation_times": {"field along a": -3.38, "field along c": -0.254, "mean": -2.34}}, "PBEsol": {"equal_mean_free_paths": {"field along a": -3.08, "field along c": 0.703, "mean": -1.82}, "equal_relaxation_times": {"field along a": -3.25, "field along c": -0.292, "mean": -2.27}}, "LAK": {"equal_mean_free_paths": {"field along a": -3.8, "field along c": 0.863, "mean": -2.25}, "equal_relaxation_times": {"field along a": -3.46, "field along c": -0.141, "mean": -2.36}}, "HSE06": {"equal_mean_free_paths": {"field along a": -3.77, "field along c": 0.895, "mean": -2.21}, "equal_relaxation_times": {"field along a": -3.54, "field along c": -0.024, "mean": -2.37}}, "r²SCAN with spin–orbit coupling": {"equal_mean_free_paths": {"field along a": -3.56, "field along c": 0.788, "mean": -2.11}, "equal_relaxation_times": {"field along a": -3.48, "field along c": -0.234, "mean": -2.4}}}, "its_mean_for_equal_paths": {"sign": "All 5 methods with a value have it negative, though they share that assumption.", "range_across_methods_1e-10_m3_C": 0.43, "as_percent_of_their_mean_size": 21.0}, "from_that_mean": {"r²SCAN": {"sign": "as of electrons", "Hall_density_1e22_per_cm3": 3.07, "Hall_density_per_atom": 0.488, "Hall_mobility_for_each_nm_of_path_cm2_V_s": 1.76}, "PBEsol": {"sign": "as of electrons", "Hall_density_1e22_per_cm3": 3.43, "Hall_density_per_atom": 0.545, "Hall_mobility_for_each_nm_of_path_cm2_V_s": 1.61}, "LAK": {"sign": "as of electrons", "Hall_density_1e22_per_cm3": 2.78, "Hall_density_per_atom": 0.442, "Hall_mobility_for_each_nm_of_path_cm2_V_s": 1.91}, "HSE06": {"sign": "as of electrons", "Hall_density_1e22_per_cm3": 2.82, "Hall_density_per_atom": 0.449, "Hall_mobility_for_each_nm_of_path_cm2_V_s": 1.87}, "r²SCAN with spin–orbit coupling": {"sign": "as of electrons", "Hall_density_1e22_per_cm3": 2.95, "Hall_density_per_atom": 0.47, "Hall_mobility_for_each_nm_of_path_cm2_V_s": 1.81}}, "by_band_in_r²SCAN_for_equal_paths": {"about": "The bands near the Fermi level, upwards in energy, but for those with next to no part. Two that a screw axis sticks together on a face of the zone count as one.", "bands": [{"percent_of_the_conductivity": 44.4, "part_of_the_mean_Hall_coefficient_1e-10_m3_C": 1.04}, {"percent_of_the_conductivity": 55.6, "part_of_the_mean_Hall_coefficient_1e-10_m3_C": -3.07}]}, "magnetoresistance": {"about": "The rise of the resistivity in a field, in % and to no finer than 0.001, for equal paths. It depends only on the field times the path. A mean is over fields and currents along x, y and z. These values have no lab check.", "transverse_mean": {"r²SCAN": {"100 T nm": 0.67, "1000 T nm": 24.0}, "PBEsol": {"100 T nm": 0.71, "1000 T nm": 24.0}, "LAK": {"100 T nm": 0.65, "1000 T nm": 23.0}, "HSE06": {"100 T nm": 0.6, "1000 T nm": 23.0}, "r²SCAN with spin–orbit coupling": {"100 T nm": 1.5, "1000 T nm": 40.0}}, "longitudinal_mean": {"r²SCAN": {"100 T nm": 0.23, "1000 T nm": 6.8}, "PBEsol": {"100 T nm": 0.24, "1000 T nm": 7.2}, "LAK": {"100 T nm": 0.22, "1000 T nm": 6.3}, "HSE06": {"100 T nm": 0.2, "1000 T nm": 6.2}, "r²SCAN with spin–orbit coupling": {"100 T nm": 0.22, "1000 T nm": 5.8}}, "in_r²SCAN_at_100_T_nm": {"field along x": {"current along x": 0.2, "current along y": 0.34, "current along z": 0.61}, "field along y": {"current along x": 0.34, "current along y": 0.21, "current along z": 0.61}, "field along z": {"current along x": 1.1, "current along y": 1.1, "current along z": 0.27}}}, "Fermi_surface": {"r²SCAN": {"rho_lambda_1e-16_ohm_m2": {"along a": 9.79, "along c": 18.1, "mean": 11.6}, "mean_speed_1e5_m_s": 7.16, "ballistic_conductance_1e15_S_m2": {"(0001)": 0.462, "(10-10)": 0.721, "(11-20)": 0.708, "(10-11)": 0.714}}, "PBEsol": {"rho_lambda_1e-16_ohm_m2": {"along a": 9.65, "along c": 17.4, "mean": 11.3}, "mean_speed_1e5_m_s": 6.84, "ballistic_conductance_1e15_S_m2": {"(0001)": 0.476, "(10-10)": 0.732, "(11-20)": 0.721, "(10-11)": 0.725}}, "LAK": {"rho_lambda_1e-16_ohm_m2": {"along a": 9.93, "along c": 18.6, "mean": 11.8}, "mean_speed_1e5_m_s": 7.2, "ballistic_conductance_1e15_S_m2": {"(0001)": 0.448, "(10-10)": 0.71, "(11-20)": 0.695, "(10-11)": 0.703}}, "HSE06": {"rho_lambda_1e-16_ohm_m2": {"along a": 10.0, "along c": 18.4, "mean": 11.8}, "mean_speed_1e5_m_s": 8.1, "ballistic_conductance_1e15_S_m2": {"(0001)": 0.455, "(10-10)": 0.704, "(11-20)": 0.691, "(10-11)": 0.697}}, "r²SCAN with spin–orbit coupling": {"rho_lambda_1e-16_ohm_m2": {"along a": 9.81, "along c": 18.9, "mean": 11.7}, "mean_speed_1e5_m_s": 7.07, "ballistic_conductance_1e15_S_m2": {"(0001)": 0.446, "(10-10)": 0.716, "(11-20)": 0.703, "(10-11)": 0.709}}}, "at_0_K": {"Hall_coefficient_1e-10_m3_C": {"r²SCAN": {"equal_mean_free_paths": {"field along a": -3.51, "field along c": 0.812, "mean": -2.07}, "equal_relaxation_times": {"field along a": -3.41, "field along c": -0.253, "mean": -2.36}}}, "largest_change_of_a_component_with_finer_meshes_and_sheets_in_r²SCAN": {"equal_mean_free_paths": {"1e-10_m3_C": 0.001, "percent_of_the_largest_component": 0.0}, "equal_relaxation_times": {"1e-10_m3_C": 0.001, "percent_of_the_largest_component": 0.0}}}, "copper_calculated_likewise": {"Hall_coefficient_at_295_K_1e-10_m3_C": {"with_the_phonons'_scattering": {"r²SCAN": -0.399, "PBEsol": -0.389, "RPBE": -0.477}, "equal_mean_free_paths": {"r²SCAN": -0.357, "PBEsol": -0.358, "LAK": -0.35, "HSE06": -0.375}, "equal_relaxation_times": {"r²SCAN": -0.452, "PBEsol": -0.453, "LAK": -0.444, "HSE06": -0.472}}, "transverse_magnetoresistance_at_100_T_nm_percent": {"r²SCAN": 0.027, "PBEsol": 0.027, "LAK": 0.027, "HSE06": 0.028}}, "structure_in_r²SCAN": {"conventional_cell": {"lengths_A": [3.265, 3.265, 13.7842], "angles_deg": [90.0, 90.0, 120.0]}, "primitive_vectors_A": [[3.265, 0.0, 0.0], [-1.6325, 2.8276, 0.0], [0.0, 0.0, 13.7842]], "fractional_sites": [["Nb", 0.3333, 0.6667, 0.5826], ["Nb", 0.6667, 0.3333, 0.0826], ["Nb", 0.6667, 0.3333, 0.4174], ["Nb", 0.3333, 0.6667, 0.9174], ["Sn", 0.3333, 0.6667, 0.25], ["Sn", 0.6667, 0.3333, 0.75], ["C", 0.0, 0.0, 0.0], ["C", 0.0, 0.0, 0.5]]}, "notes_on_the_results": {"doubts": ["In HSE06 the program warned of a possible lower state, with a gap or unpaired spins, though true metals can get that warning too. None was searched for.", "For a field along at least one axis, the Hall coefficient's sign depends on the scattering."]}, "run_times": ["r²SCAN relaxation of the crystal, with a search for lower electronic states, in our DFT code (8 atoms): 75 s on 32 vCPUs (Intel Xeon).", "r²SCAN Fermi sheets at 295 K, with their orbits in a magnetic field, in our DFT code (8 atoms): 126 s on 16 vCPUs (Intel Xeon).", "r²SCAN Fermi sheets at 0 K, with their orbits in a magnetic field, in our DFT code, 2 runs (8 atoms): 20 to 27 s each on 16 vCPUs (Intel Xeon).", "PBEsol Fermi sheets at 295 K, with their orbits in a magnetic field, in our DFT code (8 atoms): 155 s on 16 vCPUs (AMD EPYC 9755).", "LAK Fermi sheets at 295 K, with their orbits in a magnetic field, in our DFT code (8 atoms): 115 s on 16 vCPUs (Intel Xeon).", "HSE06 Fermi sheets at 295 K, with their orbits in a magnetic field, in our DFT code (8 atoms): 166 s on 16 vCPUs (AMD EPYC 9755).", "r²SCAN with spin–orbit coupling Fermi sheets at 295 K, with their orbits in a magnetic field, in our DFT code (8 atoms): 219 s on 16 vCPUs (Intel Xeon).", "r²SCAN phonons and their Hall coefficient, in our DFT code (8 atoms): 988 s on 32 vCPUs (AMD EPYC)."]}